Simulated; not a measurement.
{"formula": "C7NClF4", "space_group": "Pca2_1", "property": "effective masses", "method": {"name": "r²SCAN+rVV10 without spin–orbit coupling or phonons, as the bare bands' conductivity masses, averaged over each edge's carriers at 300 K", "program": "The DFT code and BoltzTraP2 26.3.1"}, "notes": ["A carrier's mass is the harmonic mean over directions.", "The distance to the next band is the least at one k-point, among the states within 0.1 eV of the edge.", "A density-of-states mass gives the effective density of states at 300 K, and can lie under the conductivity mass where a band isn't parabolic.", "Values are capped at 50 mₑ. A heavier mass is only rough, and the interpolation's noise can make it far too light.", "The remaining notes are on the crystal's structure and ground state.", "In a crystal of molecules, the gap in r²SCAN+rVV10 was typically 35 to 45% narrower than by G₀W₀ in our tests."], "values": {"electron_mass_mₑ": 3.9, "electron_masses_by_direction_mₑ": {"along a": 3.0, "along c": 4.1, "along b": 5.1}, "electron_density_of_states_mass_mₑ": 3.3, "effective_density_of_conduction_states_at_300_K_per_cm3": 1.5e+20, "conduction_bottom_at": "Γ", "distance_to_the_next_conduction_band_eV": 0.0, "hole_mass_mₑ": 15, "hole_masses_by_direction_mₑ": {"along b": 5.7, "along a": "over 50", "along c": "over 50"}, "hole_density_of_states_mass_mₑ": 14, "effective_density_of_valence_states_at_300_K_per_cm3": 1.4e+21, "valence_top_at": "Γ", "distance_to_the_next_valence_band_eV": 0.0}, "structure": {"cell": {"a": 11.385, "b": 6.121, "c": 9.848}, "sites": [["C", "4a", 0.0032, 0.0057, 0], ["C", "4a", 0.0351, 0.3494, 0.1219], ["C", "4a", 0.0741, 0.1432, 0.0808], ["C", "4a", 0.1031, 0.4783, 0.2062], ["C", "4a", 0.1844, 0.0735, 0.1251], ["C", "4a", 0.2126, 0.4063, 0.2502], ["C", "4a", 0.2524, 0.202, 0.2092], ["N", "4a", 0.0548, 0.11, 0.4359], ["Cl", "4a", 0.2064, 0.5625, 0.8578], ["F", "4a", 0.062, 0.6701, 0.2475], ["F", "4a", 0.0682, 0.5776, 0.5794], ["F", "4a", 0.1461, 0.1243, 0.7544], ["F", "4a", 0.2246, 0.8789, 0.0879]], "relaxed_in": "r²SCAN+rVV10", "starting_structure": "a measured one from the Crystallography Open Database"}, "ground_state": {"method": "r²SCAN+rVV10", "program": "dft", "energy_above_hull_meV_per_atom": 326, "magnetic_order": "none"}, "notes_on_the_results": {"notes": ["Holes, whose edge lies at Γ: 5.71 mₑ along b, 57 along a and 150 along c, with a harmonic mean of 15.1. Their density-of-states mass, with all bands and valleys, is 14.3 mₑ. At the edge's own wavevector, the next band lies 0.02 eV lower. Among the states within 0.1 eV of the edge, that vertical distance falls to zero.", "The remaining notes are on the crystal's structure and ground state.", "Its volume ends 7% smaller than in the measured structure from which it began. The calculation leaves out thermal and zero-point expansion."], "on_the_method": {"known_error": "We have no test on crystals of molecules or on bands as narrow as its electrons' and holes', whose masses depend strongly on the functional, and whose real carriers often hop as small polarons."}}, "run_times": {"this_property": ["r²SCAN+rVV10 single point with band energies, 5 runs (52 atoms, 16 k-points): from 21 s (bands at 24 k-points) to 3.5 min (bands at 320 k-points) on 16 vCPUs (Intel Xeon), summing to 11 min.", "BoltzTraP2, band interpolation and Boltzmann transport (52 atoms, 12 bands, 206 irreducible k-points): 4 s on 4 vCPUs (Intel Xeon).", "Together these used 2.8 vCPU-hours."]}}